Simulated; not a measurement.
{"formula": "Rb3Hg2F7", "space_group": "I4/mmm", "property": "effective masses", "method": {"name": "r²SCAN without spin–orbit coupling or phonons, as the bare bands' conductivity masses, averaged over each edge's carriers at 300 K", "program": "The DFT code and BoltzTraP2 26.3.1", "known_error": "In our tests against HSE06 with spin–orbit coupling, r²SCAN's mean masses were 8% off for the electrons of 12 semiconductors and 13% off for the holes of nine, which were mostly too light."}, "notes": ["A carrier's mass is the harmonic mean over directions.", "The distance to the next band is the least at one k-point, among the states within 0.1 eV of the edge.", "Spin–orbit coupling on its heavy atoms can change the masses markedly.", "Values are capped at 50 mₑ. A heavier mass is only rough, and the interpolation's noise can make it far too light.", "Coordinates of k are in the reciprocal axes of the conventional cell.", "The remaining notes are on the crystal's structure and ground state.", "The gap of a halide in r²SCAN is typically 25 to 35% too narrow, by our tests.", "With spin–orbit coupling a gap in r²SCAN is usually too narrow, so it needn't be nearer the real one than the gap without."], "caution": "Some of these results are doubtful; see the notes after them.", "structure": {"cell": {"a": 4.569, "c": 22.638}, "sites": [["Rb", "2a", 0, 0, 0], ["Rb", "4e", 0, 0, 0.1817], ["Hg", "4e", 0, 0, 0.3999], ["F", "2b", 0, 0, 0.5], ["F", "4e", 0, 0, 0.3011], ["F", "8g", 0, 0.5, 0.0961]], "relaxed_in": "r²SCAN", "starting_structure": "a calculated one, made by putting other elements into a structure from the Materials Project or the Crystallography Open Database and relaxing it with the learned potential PET-OMat"}, "values": {"electron_mass_mₑ": 0.55, "electron_masses_by_direction_mₑ": {"in the ab plane": 0.49, "along c": 0.76}, "electron_density_of_states_mass_mₑ": 0.55, "effective_density_of_conduction_states_at_300_K_per_cm3": 1e+19, "conduction_bottom_at": "Γ", "distance_to_the_next_conduction_band_eV": 1.24, "hole_mass_mₑ": 1.5, "hole_masses_by_direction_mₑ": {"in the ab plane": 1.0, "along c": "over 50"}, "hole_density_of_states_mass_mₑ": 6.0, "effective_density_of_valence_states_at_300_K_per_cm3": 3.7e+20, "valence_top_at": "zone-boundary point k = (0.5, 0.5, 0.5)", "distance_to_the_next_valence_band_eV": 0.0}, "ground_state": {"method": "r²SCAN", "program": "dft", "energy_above_hull_meV_per_atom": 4, "magnetic_order": "none"}, "notes_on_the_results": {"notes": ["Holes, whose edge lies at the zone-boundary point k = (0.5, 0.5, 0.5): 1.03 mₑ in the ab plane and 4200 along c, with a harmonic mean of 1.54. Their density-of-states mass, with all bands and valleys, is 5.96 mₑ. Two bands meet at the edge, to within 5 meV.", "HSE06 puts the valence top at zone-boundary point k = (0.5, 0.5, 0), so the holes' masses may differ from these."]}, "run_times": {"this_property": ["r²SCAN single point with band energies, 2 runs (12 atoms, 49 k-points): 6 s (bands at 1 k-point) and 12 s (bands at 30 k-points) on 4 vCPUs (Intel Xeon).", "r²SCAN single point with band energies, 5 runs (12 atoms, 49 k-points): from 8 s (bands at 95 k-points) to 28 s (bands at 251 k-points) on 16 vCPUs (Intel Xeon), summing to 97 s.", "BoltzTraP2, band interpolation and Boltzmann transport (12 atoms, 4 bands, 517 irreducible k-points): 12 s on 4 vCPUs (AMD EPYC).", "Together these used 28 vCPU-minutes."]}}